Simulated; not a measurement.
{"formula": "CaMgTe2", "space_group": "R-3m", "property": "effective masses", "method": {"name": "r²SCAN+rVV10 without spin–orbit coupling or phonons, as the bare bands' conductivity masses, averaged over each edge's carriers at 300 K", "program": "The DFT code and BoltzTraP2 26.3.1", "known_error": "In our tests against HSE06 with spin–orbit coupling, r²SCAN's mean masses were 8% off for the electrons of 12 semiconductors and 13% off for the holes of nine, which were mostly too light."}, "notes": ["A carrier's mass is the harmonic mean over directions.", "The distance to the next band is the least at one k-point, among the states within 0.1 eV of the edge.", "Spin–orbit coupling on its heavy atoms can change the masses markedly.", "Coordinates of k are in the reciprocal axes of the conventional cell.", "The remaining notes are on the crystal's structure and ground state.", "The gap in r²SCAN+rVV10 is typically 20 to 30% too narrow, by our tests.", "With spin–orbit coupling a gap in r²SCAN+rVV10 is usually too narrow, so it needn't be nearer the real one than the gap without."], "values": {"electron_mass_mₑ": 0.39, "electron_masses_by_direction_mₑ": {"in the ab plane": 0.54, "along c": 0.25}, "electron_density_of_states_mass_mₑ": 1.1, "effective_density_of_conduction_states_at_300_K_per_cm3": 2.8e+19, "conduction_bottom_at": "zone-boundary point k = (0, 0.5, 1)", "distance_to_the_next_conduction_band_eV": 0.07, "hole_mass_mₑ": 0.57, "hole_masses_by_direction_mₑ": {"in the ab plane": 1.0, "along c": 0.31}, "hole_density_of_states_mass_mₑ": 0.71, "effective_density_of_valence_states_at_300_K_per_cm3": 1.5e+19, "valence_top_at": "Γ", "distance_to_the_next_valence_band_eV": 0.0}, "structure": {"cell": {"a": 4.335, "c": 21.322}, "sites": [["Ca", "3a", 0, 0, 0], ["Mg", "3b", 0, 0, 0.5], ["Te", "6c", 0, 0, 0.2436]], "relaxed_in": "r²SCAN+rVV10", "starting_structure": "a calculated one from the Alexandria database"}, "ground_state": {"method": "r²SCAN+rVV10", "program": "dft", "energy_above_hull_meV_per_atom": 34, "magnetic_order": "none"}, "run_times": {"this_property": ["r²SCAN+rVV10 single point with band energies, 6 runs (4 atoms, 108 k-points): from 9 s (bands at 58 k-points) to 12 s (bands at 320 k-points) on 4 vCPUs (AMD EPYC), summing to 62 s.", "BoltzTraP2, band interpolation and Boltzmann transport (4 atoms, 5 bands, 746 irreducible k-points): 35 s on 4 vCPUs (AMD EPYC).", "Together these used 6.5 vCPU-minutes."]}}